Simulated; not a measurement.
{"formula": "GdCdGa", "space_group": "P-62m", "property": "Bader charges", "method": {"name": "r²SCAN, with Bader's analysis of the density", "program": "our DFT code", "known_error": "In our tests on over 100 crystals, our DFT code's and VASP's mean charges of an element differed by 0.01 e in the median, and by about 0.3 e at most, in perchlorates, where our DFT code's match a calculation with all the electrons."}, "notes": ["Sites are numbered by element in the order of the structure's list, and are given only where an element's atoms differ by 0.05 e or more.", "A Bader charge is not an oxidation state: in a salt it's usually smaller, and in an alloy it also counts how the atoms share the space.", "Our own script averages the atoms' charges, and gives any maximum of the density on a bond between two like atoms of a non-metal or metalloid to those atoms.", "Electrons between the atoms, as in an electride, count as an atom's unless the density has a maximum there.", "The remaining notes are on the crystal's structure and ground state.", "r²SCAN can choose the wrong magnetic order in a metal."], "caution": "The crystal's structure or ground state is in some doubt; see the notes after the results.", "structure": {"cell": {"a": 7.276, "c": 4.411}, "sites": [["Gd", "3f", 0.4223, 0, 0], ["Cd", "3g", 0.7519, 0, 0.5], ["Ga", "1a", 0, 0, 0], ["Ga", "2d", "1/3", "2/3", 0.5]], "relaxed_in": "r²SCAN", "starting_structure": "a calculated one from the Open Quantum Materials Database"}, "values": {"mean_charges_e": {"Gd": 1.42, "Cd": -0.37, "Ga": -1.05}, "charges_of_unlike_sites_e": {"Ga1": -0.78, "Ga2": -1.18}, "mean_basin_volumes_Å3": {"Gd": 19.7, "Cd": 23.4, "Ga": 24.3}}, "ground_state": {"method": "r²SCAN", "program": "our DFT code", "energy_above_hull_meV_per_atom": 0, "magnetic_order": "antiferromagnetic", "kind_of_order_is_decided_in_this_method": false}, "notes_on_the_results": {"notes": ["The remaining notes are on the crystal's structure and ground state.", "Learned potentials relaxed some other structures of this formula and put them higher, and DFT didn't calculate them, so one may still be lower.", "The magnetic order is undecided, since the lowest states are too close to rank with confidence."]}, "run_times": {"this_property": ["Our DFT code, r²SCAN single point with Bader charges (18 atoms, 264 k-points, spin-polarised): 2.2 min on 16 vCPUs (AMD EPYC)."]}}